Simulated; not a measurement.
{"formula": "Ta13W3", "space_group": "Amm2", "property": "orbital make-up of the electronic states", "method": {"name": "r²SCAN, with Löwdin's projections of the states", "program": "our DFT code", "known_error": "In our tests on 61 crystals, our DFT code and VASP agreed within 0.05 eV on a centre and 1 point on a share nine times in ten, but another choice of orbitals often changes a share by 10 to 60% of itself, and typically moves a centre by 0.1 eV, or by 0.3 for an early metal's d and 0.7 for a metal's p."}, "notes": ["Our DFT code projects the states on free atoms' orbitals, made orthogonal by Löwdin's method, and our own script averages over energy, so counts and shares are approximate.", "A shell's centre is the mean energy of the middle 80% of its filled states, over all its element's atoms, and its marks are the means around their 10% and 90% points. Its count includes its share of the bonds, so a formally empty shell has one too.", "Energies are from the Fermi level, and states are counted down to −17 eV. A shell may have gaps between its marks, so its centre is a mean and needn't be a level. Weight in a distant band can pull a mark far out, and the centre too.", "Densities of states are of both spins, and are converged to about 5%, except beside narrow peaks and in dips. Those at the Fermi level are averaged over about 0.1 eV, so beside a steep edge they take in its tail.", "The rest of the states lies in shells that aren't named, such as most elements' outer s, or in no orbital, as between the atoms. Most metals' empty p shells aren't projected on, so their neighbours' counts and shares take in part of that weight.", "These states are calculated without spin–orbit coupling, which would split Ta 5d and W 5d."], "structure": {"cell": {"a": 6.529, "b": 9.27, "c": 9.301}, "sites": [["Ta", "2a", 0, 0, 0], ["Ta", "2a", 0, 0, 0.4907], ["Ta", "2b", 0.5, 0, 0.0009], ["Ta", "4c", 0.2528, 0, 0.7435], ["Ta", "4d", 0, 0.244, 0.2454], ["Ta", "4e", 0.5, 0.2445, 0.2459], ["Ta", "8f", 0.2528, 0.2467, 0.4962], ["W", "2b", 0.5, 0, 0.4926], ["W", "4c", 0.2519, 0, 0.2475]], "relaxed_in": "r²SCAN", "starting_structure": "a calculated one from the Alexandria database"}, "values": {"filled_shells": {"Ta 5d": {"electrons_per_atom": 4.0, "centre_eV": -1.82, "lower_mark_eV": -4.0, "upper_mark_eV": -0.3}, "W 5d": {"electrons_per_atom": 5.0, "centre_eV": -2.08, "lower_mark_eV": -4.0, "upper_mark_eV": -0.5}}, "states_at_the_fermi_level_per_eV_per_atom": 1.05, "mean_states_per_eV_per_atom_in_ranges_from_the_fermi_level": {"−1.5 to 0 eV": 1.37, "−0.3 to 0 eV": 1.28, "0 to 0.3 eV": 0.94, "0 to 1.5 eV": 0.51}, "shares_at_the_fermi_level_percent": {"Ta 5d": 72, "W 5d": 13, "the rest": 15}, "states_at_the_fermi_level_per_eV_per_atom_of_its_element": {"Ta 5d": 0.93, "W 5d": 0.71}}, "ground_state": {"method": "r²SCAN", "program": "our DFT code", "energy_above_hull_meV_per_atom": 23, "magnetic_order": "none"}, "notes_on_the_results": {"notes": ["Within 1.5 eV of the Fermi level the density of states, per eV and atom and averaged over about 0.1 eV, is highest (1.66) at −0.45 eV. It stays above half of that from −2.03 to +0.33 eV, which reaches beyond those 1.5 eV. Within 1.5 eV of the Fermi level it is lowest (0.27) at +1.30 eV."]}, "run_times": {"this_property": ["Our DFT code, r²SCAN single point with density of states (16 atoms, 6×6×6 k-mesh, 10×10×10 k-mesh for the density of states): 84 s on 16 vCPUs (AMD EPYC)."]}}